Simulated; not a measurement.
{"property": "capture of carriers at a defect's level", "host": "monoclinic HfO₂", "formula": "HfO2", "space_group": "P2_1/c", "defect": "an interstitial F", "symbol": "F_i", "level": "(0/-1)", "method": "Every value is calculated by DFT, and not measured, in our plane-wave PAW DFT code. Each is under its method's name: the screened hybrid HSE06; DD-r²SCAN, which is r²SCAN with a share of 1/ε∞ = 0.22 of unscreened exact exchange; the middle-range hybrid HISS; or plain r²SCAN, whose gap is too narrow. The cell has 144 sites, on r²SCAN's lattice, with one mean-value k-point and smooth cutoffs centred on 510 eV (HSE06 and HISS) and 570 eV (DD-r²SCAN and r²SCAN). Each charge's start came from a search of many sites, shapes and spins in r²SCAN and HSE06, on an earlier build. HSE06 relaxed those starts. To find two states that a downhill path joins, one charge's structure is then given the other charge and relaxed. Each method relaxed both states at those spins, and followed each along the line through the minima, with closed shells kept unpolarised. Lower electronic states were searched for at both minima's structures, and not at the other points. The points take a looser SCF tolerance than the default, which moved a test's energy by under 0.2 meV. Where the carrier leaves its orbital on the defect, the difference of the two curves is extended as a straight line. Levels have Kumagai and Oba's correction (Phys. Rev. B 89, 195205), and count from that method's own band edges. The ions beyond the cell are added, as a second vibration that a point charge displaces, to the relaxation energies, Huang–Rhys factors, light, barriers and cross-sections. Cross-sections follow Alkauskas, Yan and Van de Walle (Phys. Rev. B 90, 075202), on each method's anharmonic curves. All take HSE06's electron–phonon coupling with the bands within 26 meV of the edge, uncorrected for the cell's charge, and a point charge's Sommerfeld factor at HSE06's harmonic mean mass. That analysis is by our own code. There is no spin–orbit coupling, dispersion term, vibrational entropy or narrowing of the gap by vibrations.", "lab_check": {"result": "This kind missed most of the marks that were set before it was compared with measurements. Only its levels passed. The figures are HSE06's, mostly for Si, Ge and GaN, and no gate oxide or silicon nitride was checked.", "levels": "Passed in HSE06 and DD-r²SCAN, and missed in the other two. 55 of 57 were found, and missed by 0.13 eV on average (10% of the gap), and by up to 0.67. DD-r²SCAN's missed by 0.13, HISS's by 0.18 and r²SCAN's by 0.28. Differences within a host missed by 0.14 eV, which is 90% of their mean size, though those over 0.2 eV had the right sign in 93% of pairs. The only three in oxides (Ga₂O₃ and ZnO) were all about 0.4 eV too shallow (34 to 71% of their depth). HSE06's gaps of GaN and AlN are 8% too narrow, and the other hybrids' 5 to 16% too wide. Oxides' gaps may be further off.", "relaxation_energies": "Missed. 20 were too large by 0.17 eV on average (53% of the measured mean), as an offset and not a factor, and the other hybrids' were larger still. In GaN about 0.07 eV of that comes from how the measured ones are defined. Changes within a host were good to 28%, and those over 0.1 eV had the right sign in 96% of pairs. Ten phonon energies were 37% too low, largely as they leave out the ions beyond the cell.", "light": "Missed. All 16 energies were too low, by 0.45 eV on average (17%; DD-r²SCAN's missed by 12% and HISS's by 11%) and by up to 1.3 in ZnO, though changes over 0.2 eV within a host all had the right sign. Ten widths in GaN were within 11% on average, but their order was unreliable.", "cross_sections": "Missed badly. 30 of 44 got a value. The 16 that release under three times their relaxation energy were off by a median factor of 10, and by up to 10⁵. The other 14 were off by a median factor of about 6,000, and by up to 10¹⁰ or more, nearly all too low, as were all 7 at attractive centres.", "barriers": "Missed. The cross-sections' own had a value for only 11, which missed by 0.02 eV on average, or as much as their size. Of the 16 classical barriers on the curves, 8 were under 0.1 eV, and the rest were 0.12 to 2.3 eV. So a high barrier or a small cross-section here doesn't show that the real capture is slow."}, "known_error": "A random sample, of 69 levels of 25 defects, was repeated in HSE06 in a cell about twice as large, at one k-point. In gaps over 2 eV the levels moved by 0.3% of the gap on average, the relaxation energies by 1.5% of their mean and the barriers by 5% of theirs. In narrower gaps those were 1.3%, 7% and 27%, the last mostly in a few cases. Cross-sections typically moved under twofold, but at worst by over 10⁵ (in Ge). By the later, fuller set of those repeats, about one in nine distances between the minima, and one in seven Huang–Rhys factors, moved by 10% or more. Searching 26 crossings in all coordinates changed their barriers by about 20% of their mean, and lowered 5 by over 0.1 eV. In a small cell, VASP's HSE06 repeated 172 sums of the two relaxation energies to 0.3% of their mean in the wider gaps, and to 0.5% in the narrower. In one more it ended in another electronic state, and was 55% higher. A barrier that rests on an extended curve is rough. Searching 61 defects again, with three times the random moves, found a lower state at 7 of their 183 stable charges (4%).", "definitions": "Q is the mass-weighted distance along the straight line from the higher charge's minimum (x = 0) to the lower's (x = 1). A charge's relaxation energy is its energy at the other's structure above its own minimum. Its phonon energy is from the cell's curvature along Q about that minimum, and its Huang–Rhys factor counts the phonons in its relaxation. A barrier on the curves is the least classical energy at which the two states meet, with the carrier at its band's edge. Tunnelling or a crossing off the line can make a real activation energy far lower, and a repulsive centre's field adds to it. Marcus's is (released − λ)²/4λ, for the mean relaxation energy λ, where the two are within twofold. A capture is inverted if it releases more than the final charge's relaxation energy. Light's energies are vertical ones, between the level and that band's edge. They're given where they lie in the gap and both charges keep the carrier on the defect, and don't show that it glows. A width is at half height, for a Gaussian. It takes one vibration along the line for all those in the cell, and so is narrower than they would give wherever soft and stiff ones both take part. A cross-section is for direct capture by many phonons alone, into one final structure, and is the coefficient over √(3kT/m), with the density-of-states mass. It leaves out capture through excited or hydrogen-like states, other vibrations, Auger capture and light, so a real one can be far larger. The carrier is taken to be in its band, though many oxides trap holes by themselves. A host's atom between the sites, with an empty site beside it, has sometimes just swung aside by about 1 Å, with its bonds whole. A small v is a vacancy.", "notes_with_values_in_HSE06_unless_they_name_another_method": ["In this host HSE06 traps a hole with no defect, about 0.11 eV from its band's edge. So a defect binds one only by as much as its level is deeper than that.", "Some of these results are doubtful; see the notes after them."], "band_gap_eV": {"HSE06": 5.72, "DD-r²SCAN": 6.58, "HISS": 6.58, "r²SCAN": 4.59}, "level_above_valence_band_eV": {"HSE06": 1.23, "DD-r²SCAN": 1.71, "HISS": 1.74, "r²SCAN": 0.58}, "distance_between_the_minima_u½Å": {"HSE06": 3.45, "DD-r²SCAN": 3.61, "HISS": 3.66, "r²SCAN": 3.23}, "longest_move_of_an_atom_Å": {"HSE06": 0.26, "DD-r²SCAN": 0.25, "HISS": 0.25, "r²SCAN": 0.24}, "part_of_each_relaxation_energy_from_ions_beyond_the_cell_eV": 0.28, "states": [{"charge": 0, "net_spin_μB": 1, "structure_in_HSE06": "One F lies between the sites, with 5 O at 2.07 to 2.54 Å and 3 Hf at 2.24 to 2.45 Å.", "relaxation_is_a_rough_one_from_an_extended_curve_in": "HSE06 and r²SCAN", "relaxation_energy_eV": {"HSE06": 1.39, "DD-r²SCAN": 1.47, "HISS": 1.6, "r²SCAN": 1.2}, "phonon_energy_meV": {"HSE06": 29, "DD-r²SCAN": 29, "HISS": 29, "r²SCAN": 28}, "Huang_Rhys_factor": {"HSE06": 42.0, "DD-r²SCAN": 45.0, "HISS": 48.0, "r²SCAN": 36.0}}, {"charge": -1, "net_spin_μB": 0, "structure_in_HSE06": "One F lies between the sites, with 3 Hf at 2.14 to 2.47 Å and 6 O at 2.25 to 2.58 Å.", "relaxation_energy_eV": {"HSE06": 1.67, "DD-r²SCAN": 1.72, "HISS": 1.79, "r²SCAN": 1.5}, "phonon_energy_meV": {"HSE06": 32, "DD-r²SCAN": 31, "HISS": 31, "r²SCAN": 32}, "Huang_Rhys_factor": {"HSE06": 47.0, "DD-r²SCAN": 50.0, "HISS": 51.0, "r²SCAN": 41.0}}], "electron_capture": {"reaction": "F_i(0) + e⁻ → F_i(-1)", "centre": "neutral", "energy_released_eV": {"HSE06": 4.49, "DD-r²SCAN": 4.87, "HISS": 4.83, "r²SCAN": 4.01}, "Marcus's_barrier_eV": {"HSE06": 1.43, "DD-r²SCAN": 1.67, "HISS": 1.46, "r²SCAN": 1.31}, "emitted_light_eV": {"HSE06": 2.82, "DD-r²SCAN": 3.14, "HISS": 3.04, "r²SCAN": 2.51}, "its_width_at_0_K_eV": {"HSE06": 0.62, "DD-r²SCAN": 0.61, "HISS": 0.62, "r²SCAN": 0.6}, "absorbed_light_that_frees_the_carrier_eV": {"DD-r²SCAN": 6.34, "HISS": 6.43}, "direct_multiphonon_cross_section_at_300_K_cm²": {"HSE06": "under 1e-24", "DD-r²SCAN": "under 1e-24", "HISS": "under 1e-24", "r²SCAN": "under 1e-24"}, "in_HSE06": {"coupling_eV_per_u½Å": 0.008, "coupling_taken_at": "F_i(0)", "Sommerfeld_factor_at_300_K": 1.0}}, "hole_capture": {"reaction": "F_i(-1) + h⁺ → F_i(0)", "centre": "attractive", "energy_released_eV": {"HSE06": 1.23, "DD-r²SCAN": 1.71, "HISS": 1.74, "r²SCAN": 0.58}, "barrier_rests_on_an_extended_curve_in": "HSE06, DD-r²SCAN, HISS and r²SCAN", "barrier_on_the_curves_eV": {"HSE06": 0.01, "DD-r²SCAN": 0.01, "HISS": 0.0, "r²SCAN": 0.09}, "Marcus's_barrier_eV": {"HSE06": 0.02, "DD-r²SCAN": 0.0, "HISS": 0.0, "r²SCAN": 0.11}, "emitted_light_eV": {"DD-r²SCAN": 0.24, "HISS": 0.14}, "absorbed_light_that_frees_the_carrier_eV": {"HSE06": 2.9, "DD-r²SCAN": 3.44, "HISS": 3.53, "r²SCAN": 2.08}, "doubts_on_the_cross_section": "A value over 1.4e-14 cm² passes what s-wave scattering allows at 300 K, so it only shows that the capture is very fast.", "direct_multiphonon_cross_section_at_300_K_cm²": {"HSE06": 1.7e-13, "DD-r²SCAN": 1.8e-13, "HISS": 2.2e-13, "r²SCAN": 7.3e-15}, "its_range_among_the_hybrids_in_decades": 0.1, "in_HSE06": {"coupling_eV_per_u½Å": 0.019, "coupling_taken_at": "F_i(0)", "Sommerfeld_factor_at_300_K": 15.0, "coefficient_at_300_K_cm³_per_s": 1.1e-06, "cross_section_cm²": {"150 K": 3.8e-13, "450 K": 9.9e-14}, "its_activation_energy_near_300_K_eV": -0.03}}, "agreement_between_methods": {"the_level_lies": {"in the gap's lower half": "HSE06, DD-r²SCAN, HISS and r²SCAN"}, "the_lower_barrier_on_the_curves_is": {"the hole's": "HSE06, DD-r²SCAN, HISS and r²SCAN"}, "the_electron's_capture_is": {"inverted": "HSE06, DD-r²SCAN, HISS and r²SCAN"}, "the_hole's_capture_is": {"not inverted": "HSE06 and r²SCAN", "inverted": "DD-r²SCAN and HISS"}, "range_of_λ_among_the_hybrids_as_percent_of_its_mean": 10}, "atoms_in_HSE06": {"orbital_that_takes_the_carrier": "By Löwdin's projections at x = 0.5 and one k-point, which can make like atoms differ, it has 61% on O1 (mostly p), 15% on O9 (mostly p) and 8% on F1 (mostly p), and 5% on the half of the atoms that is furthest from the defect.", "bonds_and_near_distances_that_change_most_Å_from_0_to_-1": ["Hf2–F1 2.360 → 2.138", "Hf1–O1 2.211 → 2.059", "O8–Hf1 2.182 → 2.328", "Hf3–O1 2.218 → 2.086", "Hf3–O7 2.248 → 2.344", "O9–Hf4 2.142 → 2.055"], "columns": "atom | place at x = 0, in Å from the defect's middle | move to x = 1, in Å | moments at x = 0 and 1, in μB | Bader charges likewise", "nearest_atoms": ["F1 | 0.00 0.00 0.00 | -0.05 0.12 0.22 | 0.11 0.00 | -0.77 -0.82", "O1 | 0.81 -1.02 -1.60 | -0.03 0.04 0.05 | 0.69 0.00 | -0.88 -1.34", "Hf1 | -0.66 -2.11 -0.36 | 0.08 0.10 -0.04 | 0.01 0.00 | 2.79 2.78", "Hf2 | -1.04 0.07 2.12 | 0.01 0.02 0.00 | 0.00 0.00 | 2.79 2.79", "O2 | -0.04 -1.67 1.67 | 0.00 -0.02 0.01 | 0.00 0.00 | -1.35 -1.35", "Hf3 | 2.22 0.53 -0.89 | -0.10 -0.06 -0.01 | 0.01 0.00 | 2.79 2.79", "O3 | 1.17 2.16 -0.23 | 0.01 0.02 -0.01 | 0.00 0.00 | -1.35 -1.35", "O4 | -1.78 1.59 0.76 | -0.04 0.03 0.02 | 0.00 0.00 | -1.40 -1.39", "O5 | -2.28 -0.98 0.55 | 0.00 0.01 -0.01 | 0.00 0.00 | -1.40 -1.40", "O6 | 0.67 1.15 2.42 | -0.01 0.04 0.05 | 0.00 0.00 | -1.36 -1.36", "O7 | 3.38 1.55 0.75 | -0.01 0.00 0.02 | 0.00 0.00 | -1.41 -1.41", "O8 | -1.75 -3.64 0.75 | -0.01 -0.01 0.01 | 0.00 0.00 | -1.40 -1.40", "O9 | 0.99 -1.36 -3.83 | 0.03 0.03 -0.15 | 0.14 0.00 | -1.28 -1.34", "Hf4 | 0.21 -2.08 -5.69 | 0.01 0.01 -0.03 | 0.01 0.00 | 2.77 2.76", "O10 | 1.38 -0.58 -6.40 | 0.02 -0.01 -0.07 | 0.00 0.00 | -1.36 -1.36"]}, "curves_in_HSE06": {"columns": "x | Q in u½Å | the cell's energy in eV above its own minimum, of F_i(0) | of F_i(-1). Brackets mark a point that the curve leaves out, as one charge's electrons are changing their state there or before it, and a dash one that wasn't obtained.", "points": ["-1.41 | -4.88 | 2.612 | 7.700", "-1.05 | -3.63 | 1.410 | 5.655", "-0.70 | -2.41 | 0.608 | 3.913", "-0.35 | -1.19 | 0.147 | 2.483", "0.00 | 0.00 | 0.000 | 1.387", "0.25 | 0.86 | 0.073 | 0.788", "0.50 | 1.73 | 0.288 | 0.355", "0.75 | 2.59 | 0.628 | 0.090", "1.00 | 3.45 | (1.040) | 0.000", "1.31 | 4.53 | (1.230) | 0.147", "1.63 | 5.63 | – | 0.611", "1.94 | 6.71 | – | 1.415", "2.26 | 7.81 | – | 2.619"]}, "host_crystal": {"primitive_cell_Å": ["5.1136 0.0000 -0.0068", "0.0000 5.1816 0.0000", "-0.8647 0.0000 5.2237"], "supercell_matrix": [[-1, 2, -1], [1, 2, 1], [2, -1, -1]], "nearest_image_Å": 12.4, "means_over_directions_in_r²SCAN": {"optical_permittivity": 4.55, "static_permittivity": 17.6, "mean_longitudinal_optical_phonon_meV": 83}, "masses_of_one_band_and_valley_in_HSE06": {"electron": {"density_of_states": 1.6, "harmonic_mean": 1.3}, "hole": {"density_of_states": 3.1, "harmonic_mean": 2.7}}}, "notes_on_the_results": {"notes_with_values_in_HSE06_unless_they_name_another_method": ["This F_i(0) lies 0.07 eV above the lowest that was found at that charge, and so is metastable. The level between the two charges' lowest states is at 1.30 eV from the valence band's edge."]}, "run_times": ["HSE06 relaxation and search for lower electronic states in our DFT code, 4 runs (145 atoms): 31 to 51 s each on one H100.", "HSE06 in our DFT code: both charges' relaxations, the points of both curves, and the searches for lower electronic states (145 atoms): 232 s on one H100.", "HSE06 relaxation of the perfect supercell, and band edges in the primitive cell, in our DFT code (144 atoms): 19 s on one H200.", "HSE06 electron–phonon couplings with the band edges in our DFT code (145 atoms): 172 s on one H100.", "DD-r²SCAN in our DFT code: both charges' relaxations, the points of both curves, and the searches for lower electronic states (145 atoms): 310 s on one H100.", "DD-r²SCAN relaxation of the perfect supercell, and band edges in the primitive cell, in our DFT code (144 atoms): 26 s on one H200.", "HISS in our DFT code: both charges' relaxations, the points of both curves, and the searches for lower electronic states (145 atoms): 276 s on one H100.", "HISS relaxation of the perfect supercell, and band edges in the primitive cell, in our DFT code (144 atoms): 49 s on one H200.", "r²SCAN in our DFT code: both charges' relaxations, the points of both curves, and the searches for lower electronic states (145 atoms): 1,811 s on 32 vCPUs (AMD EPYC 9755).", "r²SCAN relaxation of the perfect supercell, and band edges in the primitive cell, in our DFT code (144 atoms): 21 s on 32 vCPUs (AMD EPYC)."]}